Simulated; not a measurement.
{"formula": "YNbPt6", "space_group": "P4/mmm", "property": "plasma frequency and Fermi velocity", "method": {"name": "r²SCAN", "program": "The DFT code and BoltzTraP2 26.3.1", "known_error": "In our tests on 28 metals, its plasma frequencies missed the measured ones by 13% in the median and were mostly too high, most of all in the magnets Fe and FeSn, at 1.7 and 2.6 times the measured."}, "notes": ["BoltzTraP2 interpolated the bands from 369 irreducible k-points. The sums over the Fermi surface are at 300 K, without spin–orbit coupling. The plasma frequency is Drude's, unscreened. All electrons are taken to have one mean free path λ, which isn't calculated. Correlations that make electrons heavier are left out."], "structure": {"cell": {"a": 4.03, "c": 8.093}, "sites": [["Y", "1a", 0, 0, 0], ["Nb", "1b", 0, 0, 0.5], ["Pt", "1c", 0.5, 0.5, 0], ["Pt", "1d", 0.5, 0.5, 0.5], ["Pt", "4i", 0, 0.5, 0.2648]], "relaxed_in": "r²SCAN", "starting_structure": "a calculated one from the Alexandria database"}, "values": {"plasma_frequency_eV": 1.91, "rms_fermi_velocity_1e5_m_per_s": 3.69, "resistivity_times_mean_free_path_1e-16_ohm_m2": 62.6, "lowest_plasma_frequency_eV": 1.73, "highest_plasma_frequency_eV": 1.99, "resistivity_times_mean_free_path_along_best_axis_1e-16_ohm_m2": 54.8, "resistivity_times_mean_free_path_along_worst_axis_1e-16_ohm_m2": 87.6}, "ground_state": {"method": "r²SCAN", "program": "dft", "energy_above_hull_meV_per_atom": 0, "magnetic_order": "none"}, "notes_on_the_results": {"notes": ["The plasma frequency is 1.99 eV in the ab plane and 1.73 along c, with a root mean square of 1.91. On their own k-mesh, these sums have 0.17 states per eV and atom at the Fermi level.", "The resistivity times λ is 54.8 × 10⁻¹⁶ Ω m² in the ab plane and 87.6 along c, with a harmonic mean of 62.6."]}, "run_times": {"this_property": ["r²SCAN single point with band energies, 2 runs (8 atoms, 384 k-points): 16 s (bands at 65 k-points) and 19 s (bands at 160 k-points) on 4 vCPUs (AMD EPYC).", "r²SCAN single point with band energies, 3 runs (8 atoms, 384 k-points): from 11 s (bands at 369 k-points) to 15 s (bands at 320 k-points) on 16 vCPUs (AMD EPYC), summing to 40 s.", "BoltzTraP2, band interpolation and Boltzmann transport, 3 runs (8 atoms, 8 bands): from 5 s (65 irreducible k-points) to 7 s (369 irreducible k-points) on 4 vCPUs (AMD EPYC), summing to 19 s.", "Together these used 14 vCPU-minutes."]}}